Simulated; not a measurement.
{"formula": "Zr2Co3Ge", "space_group": "P6_3/mmc", "property": "magnetic ground state among collinear orders", "method": {"name": "r²SCAN", "program": "dft", "known_error": "On metals of V to Ni other than oxides and halides in our tests, it told rightly whether a magnet has a net moment or is an antiferromagnet in 82 of 96, made strong magnets' net moments 14% too large on average, and gave moments to 13 of 22 that have no magnetic order. Its competing phases and elements may have used any of our builds. Put on one zero, their energies agreed within 0.13 meV per atom in nine of ten, but about one magnetic run in fifty ended in another state."}, "notes": ["The moments are spins alone, and a site's is that within a sphere whose radius is about 0.4 of its atom's shortest bond.", "r²SCAN puts the magnetic metals Cr, Fe and Co too low in energy beside many of their compounds, so one that has been made can seem unstable, most of all where that element is among its competing phases.", "Plain r²SCAN's moments in the antiferromagnetic metals that we tested were about right where the measured ones are large, but 1 to 2 μB too high where those are about 2 μB or less. Plain r²SCAN also gives moments, small or large, to many metals that have no magnetic order."], "caution": "Some of these results are doubtful; see the notes after them.", "structure": {"cell": {"a": 5.037, "c": 7.701}, "sites": [["Zr", "4f", "1/3", "2/3", 0.0624], ["Co", "6h", 0.8288, 0.6576, 0.25], ["Ge", "2a", 0, 0, 0]], "relaxed_in": "r²SCAN", "starting_structure": "a calculated one from the Open Quantum Materials Database"}, "values": {"magnetic_order": "antiferromagnetic", "kind_of_order_is_decided_in_this_method": false, "net_moment_μB_per_formula_unit": 0.0, "site_moments_μB": {"Co": [0.79, -0.79, 0.52, -0.52]}, "list_of_orders": [{"order": "the ground state's order (spins opposed in 2/3 of the Co–Co pairs at 2.45 Å, all at 4.12 Å and 1/3 at 4.79 Å)", "energy_meV_per_magnetic_atom": -2.5}, {"order": "spins opposed in all of the Co–Co pairs at 4.79 Å (0.5 μB on only 1/3 of the Co)", "energy_meV_per_magnetic_atom": -0.4}, {"order": "no moments", "energy_meV_per_magnetic_atom": 0}, {"order": "spins opposed in none of the Co–Co pairs at 2.45 Å, half at 4.12 Å and half at 4.79 Å (1.1 μB on Co)", "energy_meV_per_magnetic_atom": 32}]}, "ground_state": {"method": "r²SCAN", "program": "dft", "energy_above_hull_meV_per_atom": 95}, "notes_on_the_results": {"notes": ["By their coarse meshes of k-points, the list's energies can be several meV off.", "The magnetic order is undecided, since the lowest states are too close to rank with confidence. The values are for one of them. Spins are opposed in 2/3 of the Co–Co pairs at 2.45 Å and in none at 2.59 Å. DFT often gives a metal weak moments that the real one lacks, so this one's may not be real.", "This is the lowest state found from 17 collinear starts. The list's distances and energies, per Co, are from rougher runs with fewer k-points, on the structure relaxed from parallel spins. With the two compared states relaxed and with the full k-points, this state lies 2.9 meV per Co below the state without moments."]}}